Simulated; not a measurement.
{"film": "amorphous Ga–Zn oxide (Ga:Zn = 5:1)", "defect": "one added F", "series": "Added F atoms in amorphous Ga–Zn oxide (Ga:Zn = 5:1), from site to site", "method": "Plane-wave PAW DFT in our DFT code, at the one k-point (¼, ¼, ¼) and at the film's own fixed lattice. r²SCAN found the structures, with the middle of a smooth cutoff at 330 eV in the searches and then at 540 eV. HSE06, DD-PBE0 and HISS are single points at those structures, at 510 eV. DD-PBE0 has 1/ε∞ = 0.309 of exact exchange, by the film's calculated ε∞, and HISS is a double range-separated hybrid. An even number of electrons was relaxed without spin, and then tested for a lower magnetic state in r²SCAN, but not in the hybrids. \"HSE06, relaxed\" is no single point, but has each structure converged again in HSE06. At each charge DFT relaxed starting structures about the site. Where a first round of those gave a form of the wanted sort, with an even number of electrons, a learned potential proposed more. The lowest form of that sort was taken, which needn't be the lowest in the cell. Where hops were searched, it then settled, step by step, into any lower minimum that it reaches with its charge kept, either over less than 0.2 eV or, if that minimum is no hop away, by a way no higher than its lowest hop. The film wasn't annealed about it. Only the ion F⁻ was searched, between the film's atoms or in the place of an O that it pushes out. The first starts lay within about 3.5 Å of the chosen O, and were followed wherever they relaxed to. A formation energy has the Fermi level at the same method's conduction edge, counts F from ½F₂ at rest, and has Kumagai and Oba's correction for a charge's images. The edges are from a 2×2×2 mesh through Γ. Electrons that spread over more than a quarter of the atoms are the band's, and give no value. Atoms' charges and spins, lengths and harmonic wavenumbers are r²SCAN's, the last with all but the defect's own atoms held. A free energy adds the ideal gases, those atoms' modes and an O₂'s spin states, less the chosen O's three modes for each O of the film that those atoms include or replace, and no other change in the film's vibrations or edges. To see whether the glass itself had relaxed, each of r²SCAN's forms was undone and relaxed, which can miss a gain. A form one hop away wasn't, and may include one. It's the end of a hop that was recorded, and others may end lower. In, Ga and Zn count as bonded to O, F or N within 2.65, 2.35 and 2.5 Å, and to Cl within 0.35 more. Two anions are bonded within 2.1 Å, or 2.3 with Cl. A metal's count of O leaves out an added O₂. Its bond to O is broken or made if it passes that length by 0.15 Å on both sides. Coordinates are in Å from the middle of the defect's anions, or from the O that has most of a lone hole, as are a form's distances to the chosen site and to other forms. The film's change leaves out any atom that is added or taken out, with its bonds.", "film's_making": "The film is modelled by 8 cubic, periodic and stoichiometric cells of 174 atoms, with no surface and no hydrogen of their own. A learned potential cooled each from a melt, at 10 K/ps from 1,900 to 700 K, at no pressure. r²SCAN relaxed the cells to zero pressure, though a cube keeps a shear stress of about 1 GPa, and aged them: it put a vacancy (neutral, and +2) or a proton at each O, or a hydride beside each metal atom, relaxed, undid that and relaxed again, and kept any form that was over 0.04 eV lower with no O–O or metal–metal bond. A wider search can still find lower ones. A sputtered or ALD film isn't made so, and its structure may differ.", "known_errors": "At 30 sites of ten such defects in three compositions, r²SCAN's search was repeated with up to twice the starts and other random shakes. Of their 55 forms, 51 kept their energy within 0.05 eV. The other four differed by 0.3 to 0.5 eV (20 to 35% of r²SCAN's mean gap), two each way, so a search can miss a lower form. In cells four times as large, relaxed again in r²SCAN at the lower cutoff and with no new search, 55 formation energies moved by 0.13 eV, and 39 levels by 0.12 (root mean squares; both about 9% of that gap). Those of charged added O, of two holes and of two trapped electrons moved by up to 0.5. At the same structures, 16 r²SCAN levels differed in VASP by 0.04 eV, and 47 formation energies by 0.08 (root mean squares; 3 and 6% of that gap).", "lab_check": "No energy or level of this defect in an amorphous film was compared with a measurement, so those and their trends with composition are unchecked. In crystals, the enthalpies of making ZnF₂ and GaF₃ from their metals' oxides and F₂, with O₂ given off, were compared with measured ones, at 298 K and with r²SCAN's harmonic modes. HSE06's were 2.5% off (0.05 eV for each F; a root mean square), within our bar of 0.2 eV, r²SCAN's and DD-PBE0's 3%, and HISS's 6%. HSE06's gap of amorphous InGaZnO₄ is 21% under measured ones, and DD-PBE0's and HISS's are 8 to 9% over.", "cell": {"atoms": "Ga60 Zn12 O102", "side_Å": 12.83, "film's_density_g/cm³": 5.2}, "site": "cell 3, site 162, an O that was chosen at random, apart from its cell's others", "cell's_gap_eV": {"r²SCAN": 2.12, "HSE06": 3.35, "DD-PBE0": 4.66, "HISS": 4.3, "HSE06, relaxed": 3.4}, "calculated_static_permittivity_in_the_correction": 11.0, "charges": [{"charge": "−1", "starting_structures": "45", "it_is": "a fluoride ion", "its_anions": [{"atom": "F", "its_metals_(and_how_many_O_each_has)": "Ga at 2.08 Å (5 O), Ga at 2.13 Å (5 O)", "Bader_charge_e": -0.81}], "from_the_chosen_site_Å": 3.42, "film's_change": {"furthest_move": "O by 0.46 Å"}, "atoms_within_3.5_Å_xyz": "F 0.00 0.00 0.00; Ga -1.57 0.83 -1.09; Ga -1.50 -1.37 0.63; Zn 1.35 -2.05 -0.56; O -1.91 -1.10 -1.24; O -2.47 0.74 0.61; Zn -1.27 1.30 2.00; O -1.20 -0.66 2.36; O -0.48 0.57 -2.65; O -0.10 -2.68 0.62; O -0.16 2.77 1.00; O 2.68 -0.67 -1.08; Ga 2.91 1.00 -0.41; O 2.56 1.31 1.39; O -1.20 2.70 -1.56; O 0.46 -2.42 -2.40", "its_own_atoms'_wavenumbers_cm⁻¹": [314, 260, 214], "formation_energy_eV": {"r²SCAN": -3.89, "HSE06": -3.92, "DD-PBE0": -4.55, "HISS": -4.56, "HSE06, relaxed": -3.94}, "of_which_the_images'_correction_in_r²SCAN_eV": 0.12, "to_add_for_a_free_energy_eV": {"against": "1 bar of F₂", "100 °C": 0.32, "250 °C": 0.44}}], "note_on_the_runs": "A run of rough relaxations has up to four, with the time of all and the steps of the longest.", "run_times": ["rough r²SCAN relaxations of a search, in our DFT code, 14 runs (174 to 175 atoms): 55 to 2,567 s each on 4 vCPUs (AMD EPYC, Intel Xeon).", "relaxations with a learned potential, and not DFT (175 atoms): 8 s on one shared H100.", "r²SCAN relaxation and single point, in our DFT code, 2 runs (174 to 175 atoms): 350 to 388 s each on 8 vCPUs (Intel Xeon).", "single points in HSE06, DD-PBE0, HISS, with the search for lower states, in our DFT code, 2 runs (174 to 175 atoms): 41 to 65 s each on one H100.", "HSE06 relaxation and single point, in our DFT code, 2 runs (174 to 175 atoms): 23 to 24 s each on one H100.", "r²SCAN force constants by finite differences, in our DFT code, 2 runs (174 to 175 atoms): 383 to 413 s each on 8 vCPUs (AMD EPYC 9755, Intel Xeon).", "the molecule F₂ in each method, with its modes, in our DFT code (2 atoms): 155 s on 8 vCPUs (AMD EPYC).", "single points in r²SCAN, HSE06, DD-PBE0, HISS, with the search for lower states, in our DFT code (174 atoms): 124 s on one H100.", "single points in HSE06, with the search for lower states, in our DFT code (174 atoms): 39 s on one H100."]}